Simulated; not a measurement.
{"formula": "Rb2AgVS4", "space_group": "Fddd", "property": "relaxed structure and ground state", "method": {"name": "PBEsol", "program": "dft", "in_general": "The crystal is relaxed with density functional theory in a plane-wave PAW code, using PBEsol, a GGA functional, with spin. DFT starts from a learned potential's guess (PET-MAD or PET-OMat) where that lies near the starting structure, and from the starting structure too where the guess goes far. A few collinear magnetic orders are tried wherever a moment survives, and the relaxation keeps the starting symmetry unless such an order lowers it. All this is at 0 K, for perfectly ordered crystals, without zero-point energy, spin–orbit coupling, a Hubbard U or long-range dispersion forces."}, "values": {"volume_Å3_per_atom": 27.28, "density_g_per_cm3": 3.49, "formation_energy_eV_per_atom": -0.968, "band_gap_eV": 1.32, "least_direct_gap_eV": 1.47, "magnetic_order": "none"}, "structure": {"origin_choice": 2, "cell": {"a": 5.702, "b": 13.319, "c": 22.988}, "sites": [["Rb", "16g", 0.125, 0.125, 0.4448], ["Ag", "8a", 0.125, 0.125, 0.125], ["V", "8b", 0.125, 0.125, 0.625], ["S", "32h", 0.0819, 0.2776, 0.9305]], "relaxed_in": "PBEsol", "starting_structure": "a measured one from the Crystallography Open Database", "before_relaxation": {"space_group": "Fddd", "origin_choice": 2, "cell": {"a": 5.82, "b": 13.359, "c": 23.184}, "sites": [["Rb", "16g", 0.125, 0.125, 0.4451], ["Ag", "8a", 0.125, 0.125, 0.125], ["V", "8b", 0.125, 0.125, 0.625], ["S", "32h", 0.0785, 0.2775, 0.9302]]}}, "measured": ["Measured at an unlisted temperature: a = 5.820 Å, b = 13.359 Å and c = 23.184 Å (Bensch and Dürichen, Chemische Berichte, 1996; COD 1509519). The relaxed volume is 3.1% smaller. In the measured cell, the relaxed fractional coordinates put every atom within 0.03 Å of its measured place."], "notes_on_the_results": {"notes": ["Relaxed Rb₂AgVS₄: space group Fddd, 16 atoms in the primitive cell, 27.28 Å³ per atom, 3.49 g/cm³", "Neighbours: Rb has 8 S at 3.32 to 3.72 Å. Ag has 4 S at 2.47 Å and 2 V at 2.85 Å [AgS₄ tetrahedron, angles 95 to 118°]. V has 4 S at 2.17 Å and 2 Ag at 2.85 Å [VS₄ tetrahedron, angles 107 to 114°]. S has 1 V at 2.17 Å, 1 Ag at 2.47 Å (V–S–Ag 76°) and 4 Rb at 3.32 to 3.72 Å. The shortest Rb–Ag distance is 3.96 Å and Rb–V 3.96 Å.", "Formation energy: −0.968 eV per atom, from bcc Rb (space group Im-3m), fcc Ag (space group Fm-3m), bcc V (space group Im-3m) and orthorhombic S₈ (space group Fddd).", "Magnetism: no moments survive from a start with parallel spins.", "Band gap (PBEsol): 1.32 eV, indirect, from a point near k = (0.49, 0, 0.01) to Γ. The least direct gap is 1.47 eV, at a point near k = (0.48, 0, 0). Here k is in the reciprocal axes of the conventional cell."]}, "run_times": {"this_calculation": ["PBEsol single point, 2 runs (16 atoms): 13 s (20 k-points, spin-polarised) and 21 s (120 k-points) on 4 vCPUs (AMD EPYC).", "PBEsol relaxation (16 atoms, 20 k-points, 6 steps): 14 s on 4 vCPUs (AMD EPYC).", "PBEsol single point with band energies, 3 runs (16 atoms, 20 k-points): from 12 s (bands at 30 k-points) to 37 s (bands at 43 k-points) on 4 vCPUs (AMD EPYC), summing to 75 s.", "Together these used 8.2 vCPU-minutes."]}}